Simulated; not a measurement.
{"formula": "Al4SnO7", "space_group": "Pmn2_1", "property": "surface energy and band edges", "of": {"face": "(2 1 0)", "termination": "AlO3, with Al at 0.32 Å beneath it as cut"}, "method": {"name": "r²SCAN on a slab, with HSE06 for the band edges that are marked so", "program": "dft", "known_error": "In our tests on ten faces, ionisation energies were on average 0.4 eV off in HSE06 and 0.8 in r²SCAN, and up to 1.1 and 1.7 too low (MgO), and seven faces' affinities 0.3 and 0.4 eV off on average, and up to 0.9 and 1.2; the surface energy is untested."}, "notes": ["The band edges are the crystal's own, and leave out the face's states in the gap.", "The cut breaks 7.4 Al–O (1.76 to 1.80 Å) and 2.5 Sn–O (2.20 Å) bonds per nm², for the two new faces together.", "The slab is bare and stoichiometric. A learned potential (PET-OMat) chose its cut and starting positions, from which r²SCAN relaxed it, with its middle held. A reconstruction may have been missed.", "The values leave out spin–orbit coupling.", "The remaining notes are on the crystal's structure and ground state.", "The gap in r²SCAN is typically 20 to 30% too narrow, by our tests."], "caution": "Some of these results are doubtful; see the notes after them.", "values": {"surface_energy_J_per_m2": 0.98, "ionisation_energy_eV": 7.1, "electron_affinity_eV": 3.14, "ionisation_energy_hse06_eV": 7.56, "electron_affinity_hse06_eV": 2.9, "gap_at_face_eV": 3.28, "filled_surface_states_above_valence_top_eV": 0.36, "empty_surface_states_below_conduction_bottom_eV": 0.32, "tensile_surface_stress_averaged_over_directions_N_per_m": 0.3, "outer_atoms_move_out_from_slab_middle_A": {"O": {"least": -0.93, "greatest": 0.47}, "Al": -0.67}}, "structure": {"cell": {"a": 12.64, "b": 5.177, "c": 4.966}, "sites": [["Al", "4b", 0.1207, 0.1699, 0], ["Al", "4b", 0.2443, 0.6732, 0.0139], ["Sn", "2a", 0, 0.6663, 0.3401], ["O", "2a", 0, 0.3104, 0.1005], ["O", "4b", 0.1237, 0.8375, 0.0835], ["O", "4b", 0.1479, 0.1957, 0.6646], ["O", "4b", 0.2199, 0.3643, 0.1676]], "relaxed_in": "r²SCAN", "starting_structure": "a calculated one from the Alexandria database", "slab": {"atoms": 120, "thickness_A": 20.0, "surface_cell": {"a": 4.97, "b": 16.34, "gamma": 90.0}}}, "ground_state": {"method": "r²SCAN", "program": "dft", "energy_above_hull_meV_per_atom": 110, "magnetic_order": "none"}, "notes_on_the_results": {"notes": ["Relaxing forms new Al–O bonds of 1.80 Å in place of severed ones.", "It moves O atoms by up to 2.0 Å, so the values are of a face that has rearranged, and may no longer end as it was cut.", "The surface stress isn't converged with thickness: a thinner slab gives 0.8 N/m."]}, "run_times": {"this_property": ["The learned potential PET-OMat, first guess at the structure, which DFT may not use (24 atoms): 13 s on 4 vCPUs (AMD EPYC).", "The learned potential PET-OMat, screening and relaxations of candidate slabs, 5 runs: from 2.5 min (at most 128 atoms, 1 face) to 9.8 min (at most 128 atoms, 13 faces) on 16 vCPUs (AMD EPYC), summing to 25 min.", "r²SCAN single point, 17 runs: from 8 s (72 atoms, 3 k-points, cell with vacuum) to 4.3 min (120 atoms, 44 k-points, cell with vacuum) on 16 vCPUs (AMD EPYC), summing to 13 min.", "r²SCAN single point, 7 runs: from 13 s (24 atoms, 9 k-points, cell with vacuum) to 39 s (48 atoms, 24 k-points) on 4 vCPUs (AMD EPYC), summing to 2.8 min.", "r²SCAN relaxation in a fixed cell, 10 runs (cell with vacuum): from 14 s (24 atoms, 16 k-points, 5 steps) to 82 s (120 atoms, 8 k-points, 7 steps) on 16 vCPUs (AMD EPYC), summing to 7.3 min.", "r²SCAN single point with band energies, 5 runs (cell with vacuum): from 55 s (48 atoms, 20 k-points, bands at 38 k-points) to 2.1 min (120 atoms, 10 k-points, bands at 18 k-points) on 16 vCPUs (AMD EPYC), summing to 8.1 min.", "r²SCAN single point with band energies, 2 runs (24 atoms, bands at 1 k-point): 11 s (18 k-points) and 13 s (30 k-points) on 4 vCPUs (AMD EPYC).", "HSE06 single point with band energies (24 atoms, 18 k-points, bands at 1 k-point): 20 s on 16 vCPUs (AMD EPYC).", "HSE06 single point, 5 runs (cell with vacuum): from 19 s (24 atoms, 9 k-points) to 83 s (72 atoms, 3 k-points) on 16 vCPUs (AMD EPYC), summing to 4.3 min.", "Together these used 16 vCPU-hours.", "These runs were for 6 cuts of its faces together."]}}